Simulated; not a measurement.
{"formula": "Eu3Bi2S4F4", "space_group": "I4/mmm", "property": "surface energy and work function", "of": {"face": "(1 0 1)", "termination": "F, with Eu at 0.20 Å and S at 0.63 Å beneath it as cut"}, "method": {"name": "r²SCAN+rVV10 on a slab", "program": "dft", "known_error": "In our r²SCAN tests on four faces of Fe and Ni, work functions were 0.25 to 1.0 eV too low, and Fe's mean surface energy matched measurement; other magnets' are untested."}, "notes": ["The slab was started in the crystal's magnetic order, and no other was tried at the face.", "The surface stress is rough: in our test on one face of a metal, it went from 0.8 to 1.9 N/m with the mesh and the thickness.", "The moments are sizes, for each element's outermost atoms, however deep those lie. Each is within a sphere whose radius is about 0.4 of its atom's shortest bond, so a change in that bond at the face changes the value by that alone.", "The slab is bare and stoichiometric. A learned potential (PET-OMat) chose its cut and starting positions, from which r²SCAN+rVV10 relaxed it, with its middle held. A reconstruction may have been missed, and no other thickness was tried.", "The values leave out spin–orbit coupling.", "The remaining notes are on the crystal's structure and ground state.", "r²SCAN puts Eu's filled 4f levels too high, which narrows the gap of a compound of divalent Eu or closes it, and its volume can be 5% too small."], "caution": "The crystal's structure or ground state is in some doubt; see the notes after the results.", "structure": {"cell": {"a": 4.044, "c": 32.041}, "sites": [["Eu", "2a", 0, 0, 0], ["Eu", "4e", 0, 0, 0.4076], ["Bi", "4e", 0, 0, 0.1994], ["S", "4e", 0, 0, 0.1194], ["S", "4e", 0, 0, 0.3005], ["F", "8g", 0, 0.5, 0.0427]], "relaxed_in": "r²SCAN+rVV10", "starting_structure": "a calculated one from the Open Quantum Materials Database", "slab": {"atoms": 78, "thickness_A": 12.0, "surface_cell": {"a": 8.09, "b": 16.27, "gamma": 97.1}}}, "values": {"surface_energy_J_per_m2": 0.65, "work_function_eV": 3.16, "tensile_surface_stress_averaged_over_directions_N_per_m": 0.7, "outer_atoms_move_out_from_slab_middle_A": {"F": -0.01}, "moment_within_spheres_of_topmost_atoms_μB": {"Eu": 6.62}, "their_moment_within_spheres_in_the_crystal_μB": {"Eu": 6.64}}, "ground_state": {"method": "r²SCAN+rVV10", "program": "dft", "energy_above_hull_meV_per_atom": 16, "magnetic_order": "ferromagnetic", "kind_of_order_is_decided_in_this_method": false}, "notes_on_the_results": {"notes": ["Relaxing doubles the face's cell.", "The cut breaks 6.1 Bi–S (2.86 Å), 6.1 Eu–F (2.44 to 2.57 Å) and 6.1 Eu–S (2.99 Å) bonds per nm², for the two new faces together.", "The remaining notes are on the crystal's structure and ground state.", "The magnetic order is undecided, since the lowest states are too close to rank with confidence.", "r²SCAN+rVV10 can choose the wrong magnetic order in a metal."]}, "run_times": {"this_property": ["The learned potential PET-OMat, first guess at the structure, which DFT may not use (13 atoms): 11 s on 4 vCPUs (Intel Xeon).", "The learned potential PET-OMat, screening and relaxations of candidate slabs, 4 runs: from 98 s (at most 96 atoms, 1 face) to 4.7 min (at most 136 atoms, 1 face) on 16 vCPUs, summing to 13 min.", "r²SCAN+rVV10 relaxation in a fixed cell, 3 runs (spin-polarised, cell with vacuum): from 16 s (13 atoms, 81 k-points, 4 steps) to 18 min (78 atoms, 15 k-points, 8 steps) on 16 vCPUs (AMD EPYC), summing to 33 min.", "r²SCAN+rVV10 single point, 6 runs (spin-polarised): from 28 s (13 atoms, 196 k-points, cell with vacuum) to 21 min (78 atoms, 28 k-points, cell with vacuum) on 16 vCPUs, summing to 37 min.", "Together these used 22 vCPU-hours.", "These runs were for 3 cuts of its faces together."]}}